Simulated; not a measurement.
{"formula": "Ag15AuIn4", "space_group": "P4/mmm", "property": "plasma frequency and Fermi velocity", "method": {"name": "r²SCAN", "program": "The DFT code and BoltzTraP2 26.3.1", "known_error": "In our tests on 28 metals, its plasma frequencies missed the measured ones by 13% in the median and were mostly too high, most of all in the magnets Fe and FeSn, at 1.7 and 2.6 times the measured."}, "notes": ["BoltzTraP2 interpolated the bands from 7245 irreducible k-points. The sums over the Fermi surface are at 300 K, without spin–orbit coupling. The plasma frequency is Drude's, unscreened. All electrons are taken to have one mean free path λ, which isn't calculated. Correlations that make electrons heavier are left out."], "values": {"plasma_frequency_eV": 7.44, "rms_fermi_velocity_1e5_m_per_s": 11.8, "resistivity_times_mean_free_path_1e-16_ohm_m2": 10.9, "lowest_plasma_frequency_eV": 7.03, "highest_plasma_frequency_eV": 7.64, "resistivity_times_mean_free_path_along_best_axis_1e-16_ohm_m2": 10.2, "resistivity_times_mean_free_path_along_worst_axis_1e-16_ohm_m2": 12.7}, "structure": {"cell": {"a": 4.174, "c": 20.84}, "sites": [["Ag", "1a", 0, 0, 0], ["Ag", "2e", 0, 0.5, 0.5], ["Ag", "2g", 0, 0, 0.1972], ["Ag", "2g", 0, 0, 0.3988], ["Ag", "4i", 0, 0.5, 0.0965], ["Ag", "4i", 0, 0.5, 0.2976], ["Au", "1c", 0.5, 0.5, 0], ["In", "2h", 0.5, 0.5, 0.1959], ["In", "2h", 0.5, 0.5, 0.3987]], "relaxed_in": "r²SCAN", "starting_structure": "a calculated one from the Alexandria database"}, "ground_state": {"method": "r²SCAN", "program": "dft", "energy_above_hull_meV_per_atom": 27, "magnetic_order": "none"}, "notes_on_the_results": {"notes": ["The plasma frequency is 7.64 eV in the ab plane and 7.03 along c, with a root mean square of 7.44. On their own k-mesh, these sums have 0.28 states per eV and atom at the Fermi level.", "The resistivity times λ is 10.2 × 10⁻¹⁶ Ω m² in the ab plane and 12.7 along c, with a harmonic mean of 10.9."]}, "run_times": {"this_property": ["r²SCAN single point with band energies, 36 runs (20 atoms, 128 k-points): from 12 s (bands at 40 k-points) to 2.1 min (bands at 320 k-points) on 16 vCPUs, summing to 43 min.", "BoltzTraP2, band interpolation and Boltzmann transport, 6 runs (20 atoms): from 20 s (12 bands, 40 irreducible k-points) to 72 s (13 bands, 2,640 irreducible k-points) on 4 vCPUs (Intel Xeon), summing to 3.3 min.", "BoltzTraP2, band interpolation and Boltzmann transport (20 atoms, 13 bands, 7,245 irreducible k-points): 4.3 min on 32 vCPUs (Intel Xeon).", "Together these used 14 vCPU-hours."]}}